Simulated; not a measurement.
{"material": "amorphous SiO₂/largely crystalline HfO₂ with an oxide layer of 75% Tl and 25% Ti", "family": "dipole layers between amorphous silica and largely crystalline hafnia", "design": {"dopant": "Tl", "codopant": "Ti", "share": 25}, "added_cations_1e14_per_cm2": {"Ti": 1.81, "Tl": 5.44}, "method": "Learned potentials made this structure. NEP89 quenched the two films, and PET-MAD relaxed them, and then, with every mass set to 25 u, melted the middle of the stack at 5000 K, held it at 3200 K for 4.5 ps, cooled it to 1400 K in 9 ps and then to 100 K, and relaxed it. r²SCAN at 500 eV (PAW, Γ point, dipole correction) then relaxed it for up to 12 steps, towards 0.12 eV/Å. Atoms tagged 0 stayed where the potentials put them, and those tagged 2 moved as one body. The undoped stacks' and crystalline oxides' values were calculated beforehand in the DFT code, with the same PAW files. A threshold shift is the vacuum step of a blank, which is the same stack with a layer of HfO₂, less this stack's.", "check_against_measurements": "This method missed its check: for six elements, differences between mean shifts were 0.32 V off, where 0.25 was allowed and predicting no change gives 0.44. That supports a large change's direction, and not its size. The other quantities are unchecked. Measured with Ti alone, in other stacks: about +0.25 V for 1 nm of its oxide (Maeng et al., Applied Physics Letters 96, 082905, 2010). No measured shift was compared for Tl.", "limits": "There is no silicon channel, gate metal or fixed charge, and the layer was put at the interface by hand. The potentials have no explicit long-range electrostatics. PET-MAD's energies favour large dipoles more than r²SCAN's do, so it probably exaggerates differences between layers. The slab's free faces can set its gap. The melt's height is fixed by an assumed volume for each oxide, which the added thickness mostly repeats.", "note": "This is one small glass. Its step scatters from glass to glass by 0.6 to 1.2 V, depending on the layer, so only the mean of many is a prediction. A state's shares are as the DFT code divides it among the atoms, and another division would give other shares.", "zero_of_the_shifts": "The blank only adds HfO₂ to HfO₂, which should shift nothing, yet its vacuum step lies 0.26 ± 0.05 V from that of the stack with no layer, for an unknown cause. So the zero of these shifts is unsure by about that much, and those from the blank were mostly more negative than the measured ones.", "threshold_shift_of_all_cells_V": {"mean": -0.962, "standard_error": 0.072, "cells": 125, "mean_from_the_stack_with_no_layer": -0.69}, "r2SCAN": {"vacuum_step_hafnia_less_silica_eV": 0.02, "slab_gap_eV": 3.156, "highest_filled_state_shares": {"O": 0.63, "Si": 0.02, "Hf": 0.01, "Tl": 0.34, "Ti": 0.0}, "lowest_empty_state_shares": {"O": 0.21, "Si": 0.01, "Hf": 0.03, "Tl": 0.06, "Ti": 0.68}, "threshold_shift_V": -1.296, "largest_force_left_eV_per_angstrom": 0.155, "dopants": {"Ti": {"effective_coordination_number": 5.26, "oxygen_bond_angstrom": 1.939, "share_of_its_oxygens_on_Si": 0.2, "share_of_its_oxygens_on_Hf": 0.7}, "Tl": {"effective_coordination_number": 3.17, "oxygen_bond_angstrom": 2.628, "share_of_its_oxygens_on_Si": 0.4, "share_of_its_oxygens_on_Hf": 0.67}}, "Si_O_Si_bridges": 44, "oxygens_on_one_Si": 8, "O_O_bonds": 0}, "structure_from_the_learned_potentials": {"cell_angstrom": [10.5, 10.5, 29.0], "elements": "O O O O O O Si O Si Si Si O O O O O Si Si Si O O O O O O Si Si Si O O O Si O O O O Si O O O O Si O O O O Si Si O O Si Si O O Si O O O O O Si Si Si Si O O O Si O O O Si O O Hf O O Hf Hf Hf O O O Hf O O O O Hf O O O Hf O O Hf O O O O Hf O Hf O O Hf O O O O O O Hf Hf Hf O Hf Hf O O O Hf Hf O Hf O O O Hf O Hf O O O O O O O O Hf Hf O O Hf O O Tl O O Tl Tl Ti Ti Tl Tl Tl O O O", "tags": "010001100100101110101101100111011110100001101111011100001100000110101010222211121121122122122121222111221222211122111111122211121211212121222211111111111111111", "positions_angstrom": [[2.609, 7.785, 8.173], [8.474, 4.956, 14.732], [5.663, 5.964, 8.39], [4.306, 8.141, 6.225], [8.296, 1.01, 6.061], [7.888, 8.275, 11.788], [10.252, 2.594, 11.361], [8.242, 5.737, 7.385], [5.286, 4.387, 8.324], [7.474, 5.958, 13.923], [10.488, 8.053, 6.339], [6.395, 3.799, 7.314], [3.767, 3.192, 11.811], [2.153, 3.563, 5.605], [5.37, 3.786, 9.808], [1.262, 9.874, 9.186], [2.29, 3.766, 11.468], [8.825, 5.439, 5.898], [1.314, 8.274, 8.961], [3.838, 4.085, 7.662], [4.733, 1.26, 10.077], [9.907, 6.482, 11.441], [0.274, 1.742, 5.895], [8.944, 2.649, 12.252], [5.049, 0.459, 14.126], [6.728, 1.001, 6.392], [0.624, 3.317, 6.139], [5.112, 10.336, 15.623], [7.804, 6.739, 9.7], [9.233, 9.649, 10.134], [6.477, 1.127, 8.02], [5.663, 0.287, 9.146], [10.463, 6.087, 16.596], [6.624, 9.986, 10.166], [6.297, 2.416, 11.87], [6.797, 8.0, 7.409], [0.754, 4.087, 9.2], [1.538, 8.068, 5.821], [9.853, 0.628, 8.089], [2.889, 5.972, 6.15], [6.051, 10.086, 5.968], [0.896, 6.31, 10.859], [0.116, 1.192, 10.667], [4.785, 4.361, 5.245], [6.542, 0.264, 16.352], [2.094, 3.457, 9.879], [5.037, 2.651, 10.902], [10.368, 0.114, 9.509], [9.567, 6.902, 5.601], [0.832, 5.676, 9.364], [7.925, 9.716, 11.079], [8.318, 6.798, 11.239], [9.976, 4.324, 5.569], [4.895, 9.647, 8.289], [7.15, 6.618, 8.202], [6.222, 2.207, 5.408], [1.935, 5.366, 11.724], [1.442, 7.782, 10.517], [7.487, 4.775, 5.136], [0.604, 3.731, 7.693], [3.409, 4.463, 6.128], [5.507, 8.925, 6.971], [6.265, 3.812, 5.694], [7.584, 1.86, 12.707], [1.077, 2.995, 12.248], [0.049, 7.833, 7.99], [8.039, 7.33, 14.748], [2.859, 7.511, 6.589], [10.008, 3.629, 10.131], [9.984, 9.557, 5.99], [7.913, 0.312, 12.256], [9.77, 0.587, 6.482], [8.781, 3.581, 21.85], [1.788, 8.832, 21.857], [7.032, 10.246, 22.336], [3.532, 1.186, 23.864], [0.012, 9.938, 20.198], [3.523, 0.727, 18.431], [1.795, 3.308, 19.741], [5.283, 2.333, 23.438], [7.084, 4.674, 20.23], [5.265, 9.982, 18.428], [3.537, 8.877, 23.816], [6.976, 0.728, 18.4], [3.547, 7.447, 19.966], [1.785, 6.11, 22.048], [7.034, 6.437, 23.86], [0.011, 2.195, 20.076], [7.033, 4.996, 22.334], [1.784, 3.582, 21.853], [7.101, 10.002, 20.148], [5.287, 3.579, 21.851], [3.533, 10.245, 22.339], [7.076, 2.214, 19.853], [8.783, 8.83, 21.854], [5.332, 6.809, 15.937], [0.035, 6.437, 23.862], [5.282, 0.859, 22.05], [7.034, 1.187, 23.86], [8.866, 4.956, 18.307], [8.807, 3.389, 19.68], [8.838, 10.046, 18.178], [8.783, 2.334, 23.435], [3.535, 3.628, 23.81], [3.439, 4.716, 20.202], [1.786, 7.581, 23.44], [1.784, 0.86, 22.049], [0.033, 1.188, 23.862], [3.536, 6.435, 23.86], [1.656, 9.897, 18.186], [1.801, 7.161, 18.209], [3.519, 2.188, 19.953], [0.034, 10.247, 22.338], [3.534, 4.996, 22.334], [8.725, 8.627, 19.63], [5.246, 4.745, 18.416], [5.278, 3.256, 19.738], [3.524, 5.977, 18.533], [6.906, 5.706, 16.631], [1.775, 4.692, 18.2], [3.761, 0.297, 16.426], [5.284, 7.582, 23.436], [1.784, 2.333, 23.438], [0.033, 8.878, 23.813], [6.971, 5.964, 18.658], [5.246, 1.961, 18.134], [3.421, 9.968, 20.16], [8.784, 0.857, 22.048], [1.75, 8.574, 19.726], [5.282, 8.831, 21.851], [5.264, 8.582, 19.773], [7.026, 7.467, 20.021], [5.284, 6.108, 22.045], [10.4, 7.393, 19.7], [7.031, 8.879, 23.81], [7.464, 2.042, 14.266], [7.034, 3.63, 23.812], [8.374, 7.45, 17.795], [0.031, 3.629, 23.809], [0.034, 4.997, 22.335], [8.784, 7.582, 23.439], [8.785, 6.109, 22.048], [0.114, 4.736, 20.131], [0.012, 0.797, 18.638], [5.046, 8.692, 15.429], [7.616, 5.813, 12.3], [4.345, 9.373, 12.637], [8.886, 2.036, 18.074], [3.609, 6.048, 16.386], [1.954, 8.659, 16.018], [8.539, 9.949, 15.208], [0.257, 5.914, 18.511], [8.678, 6.347, 16.266], [1.895, 4.482, 15.58], [9.438, 2.86, 15.387], [5.313, 2.885, 15.122], [5.875, 5.934, 14.195], [5.285, 7.246, 18.083], [1.712, 1.911, 18.164]]}, "structure_after_r2SCAN": {"cell_angstrom": [10.5, 10.5, 29.0], "elements": "O O O O O O Si O Si Si Si O O O O O Si Si Si O O O O O O Si Si Si O O O Si O O O O Si O O O O Si O O O O Si Si O O Si Si O O Si O O O O O Si Si Si Si O O O Si O O O Si O O Hf O O Hf Hf Hf O O O Hf O O O O Hf O O O Hf O O Hf O O O O Hf O Hf O O Hf O O O O O O Hf Hf Hf O Hf Hf O O O Hf Hf O Hf O O O Hf O Hf O O O O O O O O Hf Hf O O Hf O O Tl O O Tl Tl Ti Ti Tl Tl Tl O O O", "tags": "010001100100101110101101100111011110100001101111011100001100000110101010222211121121122122122121222111221222211122111111122211121211212121222211111111111111111", "positions_angstrom": [[2.609, 7.785, 8.173], [7.807, 4.416, 14.369], [5.663, 5.964, 8.39], [4.306, 8.141, 6.225], [8.296, 1.01, 6.061], [7.84, 8.217, 11.795], [10.198, 2.493, 11.425], [8.242, 5.737, 7.385], [5.286, 4.387, 8.324], [6.874, 5.528, 13.664], [10.488, 8.053, 6.339], [6.395, 3.799, 7.314], [3.738, 3.167, 11.768], [2.153, 3.563, 5.605], [5.38, 3.776, 9.804], [1.254, 9.84, 9.204], [2.247, 3.724, 11.463], [8.825, 5.439, 5.898], [1.301, 8.242, 8.978], [3.838, 4.085, 7.662], [4.754, 1.253, 10.062], [9.777, 6.382, 11.531], [0.274, 1.742, 5.895], [8.932, 2.55, 12.393], [4.5, -0.536, 13.906], [6.728, 1.001, 6.392], [0.624, 3.317, 6.139], [4.36, 9.381, 15.415], [7.82, 6.755, 9.669], [9.22, 9.522, 10.054], [6.477, 1.127, 8.02], [5.67, 0.273, 9.146], [9.638, 5.154, 16.446], [6.629, 9.897, 10.09], [6.293, 2.384, 11.875], [6.797, 8.0, 7.409], [0.651, 4.02, 9.226], [1.538, 8.068, 5.821], [9.853, 0.628, 8.089], [2.889, 5.972, 6.15], [6.051, 10.086, 5.968], [0.755, 6.241, 10.888], [0.033, 1.087, 10.717], [4.785, 4.361, 5.245], [5.799, -0.676, 16.14], [2.025, 3.443, 9.873], [5.037, 2.638, 10.9], [10.338, 0.055, 9.509], [9.567, 6.902, 5.601], [0.628, 5.61, 9.4], [7.917, 9.62, 11.006], [8.199, 6.726, 11.244], [9.976, 4.324, 5.569], [4.895, 9.647, 8.289], [7.15, 6.618, 8.202], [6.222, 2.207, 5.408], [1.84, 5.317, 11.718], [1.336, 7.7, 10.518], [7.487, 4.775, 5.136], [0.604, 3.731, 7.693], [3.409, 4.463, 6.128], [5.507, 8.925, 6.971], [6.265, 3.812, 5.694], [7.547, 1.728, 12.709], [1.061, 2.91, 12.242], [0.049, 7.833, 7.99], [7.332, 6.787, 14.688], [2.859, 7.511, 6.589], [9.93, 3.486, 10.155], [9.984, 9.557, 5.99], [7.945, 0.268, 12.103], [9.77, 0.587, 6.482], [7.991, 2.45, 21.629], [0.998, 7.701, 21.636], [6.241, 9.114, 22.114], [2.741, 0.055, 23.643], [-0.759, 8.822, 19.976], [2.75, -0.361, 18.194], [1.015, 2.21, 19.521], [4.493, 1.202, 23.217], [6.288, 3.567, 19.992], [4.476, 8.885, 18.162], [2.746, 7.746, 23.594], [6.192, -0.357, 18.21], [2.781, 6.328, 19.736], [0.994, 4.979, 21.826], [6.244, 5.305, 23.638], [-0.764, 1.08, 19.854], [6.242, 3.864, 22.113], [0.993, 2.451, 21.632], [6.281, 8.879, 19.924], [4.496, 2.448, 21.63], [2.742, 9.114, 22.118], [6.316, 1.108, 19.647], [7.992, 7.699, 21.632], [4.548, 5.837, 15.706], [-0.756, 5.305, 23.641], [4.491, -0.273, 21.829], [6.243, 0.056, 23.639], [8.082, 3.86, 18.098], [8.026, 2.293, 19.469], [8.05, 8.986, 17.998], [7.992, 1.202, 23.214], [2.744, 2.496, 23.588], [2.682, 3.601, 19.957], [0.995, 6.45, 23.218], [0.993, -0.272, 21.828], [-0.758, 0.056, 23.641], [2.745, 5.303, 23.639], [0.895, 8.812, 17.96], [1.049, 6.07, 17.991], [2.728, 1.079, 19.712], [-0.757, 9.116, 22.117], [2.743, 3.864, 22.112], [7.925, 7.533, 19.438], [4.494, 3.652, 18.15], [4.5, 2.183, 19.518], [2.762, 4.878, 18.288], [6.17, 4.757, 16.331], [1.008, 3.602, 17.976], [3.026, -0.543, 16.156], [4.494, 6.451, 23.214], [0.993, 1.202, 23.216], [-0.758, 7.747, 23.592], [6.202, 4.878, 18.414], [4.483, 0.891, 17.946], [2.654, 8.85, 19.928], [7.993, -0.274, 21.826], [0.989, 7.484, 19.504], [4.491, 7.699, 21.63], [4.48, 7.485, 19.541], [6.222, 6.338, 19.824], [4.494, 4.976, 21.824], [9.622, 6.298, 19.462], [6.24, 7.747, 23.589], [7.23, 1.552, 14.249], [6.243, 2.498, 23.59], [7.549, 6.433, 17.658], [-0.76, 2.498, 23.588], [-0.757, 3.866, 22.114], [7.994, 6.451, 23.217], [7.994, 4.978, 21.827], [-0.668, 3.628, 19.906], [-0.756, -0.31, 18.427], [4.195, 7.74, 15.3], [7.276, 5.73, 12.086], [4.381, 8.197, 12.416], [8.136, 0.981, 17.821], [2.887, 4.924, 16.113], [1.071, 7.288, 15.786], [7.906, 9.362, 15.023], [-0.513, 4.838, 18.303], [7.907, 5.54, 16.033], [1.774, 2.536, 15.67], [9.016, 2.376, 15.678], [4.97, 1.875, 14.988], [5.267, 5.405, 13.808], [4.506, 6.171, 17.836], [0.924, 0.852, 17.902]]}, "run_times": ["melt and quench of 2 cells with the learned potential PET-MAD, 64 runs (159 atoms): 1,997 to 5,311 s each on 4 vCPUs (AMD EPYC, Intel Xeon).", "r²SCAN relaxation, 125 runs (159 atoms): 112 to 1,273 s each on 16 vCPUs (AMD EPYC, Intel Xeon).", "HSE06 single point, 4 runs (159 atoms): 459 to 720 s each on 16 vCPUs (AMD EPYC)."]}